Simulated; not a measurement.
{"formula": "NaGe2VO6", "space_group": "C2/c", "property": "surface energy and band edges", "of": {"face": "(1 0 0)", "terminations": ["2 O, with Ge at 0.71 Å beneath it as cut", "O, with NaV at 1.03 Å beneath it as cut"]}, "method": {"name": "r²SCAN+U (U = 1 eV on V) on a slab", "program": "dft"}, "notes": ["The cut breaks 12.5 Na–O (2.45 to 2.64 Å), 4.2 Ge–O (1.75 Å) and 4.2 V–O (1.94 Å) bonds per nm², for the two new faces together.", "The slab's two sides differ, so its energy and stress are their means, and any pair of numbers is in the order of the terminations.", "With a U, the d or f electrons at a face may have several states, and no other was sought.", "The slab is bare and stoichiometric. A learned potential (PET-OMat) chose its cut.", "The remaining notes are on the crystal's structure and ground state.", "In our tests on oxides, the gap in r²SCAN with a U missed measured ones by 0.5 eV on average, and was about as often too wide as too narrow.", "r²SCAN+U can choose the wrong magnetic order, or give one to a crystal that really has none."], "caution": "Some of these results are doubtful; see the notes after them.", "values": {"mean_surface_energy_J_per_m2": null, "ionisation_energy_eV": null, "electron_affinity_eV": null}, "structure": {"cell": {"a": 9.982, "b": 8.795, "c": 5.477, "beta": 105.53}, "sites": [["Na", "4e", 0, 0.1911, 0.25], ["Ge", "8f", 0.2119, 0.0965, 0.7672], ["V", "4e", 0, 0.5914, 0.25], ["O", "8f", 0.1069, 0.4147, 0.1357], ["O", "8f", 0.1352, 0.2704, 0.6731], ["O", "8f", 0.1403, 0.0231, 1.004]], "relaxed_in": "r²SCAN+U (U = 1 eV on V)", "starting_structure": "a measured one from the Crystallography Open Database", "slab": {"atoms": 100, "thickness_A": 24.0, "surface_cell": {"a": 5.48, "b": 8.8, "gamma": 90.0}}}, "ground_state": {"method": "r²SCAN+U", "program": "dft", "energy_above_hull_meV_per_atom": 0, "magnetic_order": "antiferromagnetic"}, "notes_on_the_results": {"notes": ["As cut, the slab has an electric field inside, from a polar cut or from charge that passes between its sides, and it wasn't relaxed. Another termination of this face needn't have one. Such a field tilts a slab's levels, and makes its energy depend on its thickness. So its figures are unreliable, and none is given as a value."], "on_the_method": {"known_error": "None applies, since it gives no value."}}, "run_times": {"this_property": ["The learned potential PET-OMat, first guess at the structure, which DFT may not use (20 atoms): 9 s on 4 vCPUs (AMD EPYC).", "The learned potential PET-OMat, screening and relaxations of candidate slabs, 5 runs: from 1.7 min (at most 96 atoms, 1 face) to 9.8 min (at most 96 atoms, 13 faces) on 16 vCPUs, summing to 25 min.", "r²SCAN+U relaxation in a fixed cell, 10 runs (spin-polarised): from 39 s (20 atoms, 4×4×4 k-mesh, 5 steps) to 4.4 min (100 atoms, 6 k-points, cell with vacuum, 7 steps) on 16 vCPUs (AMD EPYC), summing to 19 min.", "r²SCAN+U single point, 17 runs (spin-polarised): from 16 s (20 atoms, 60 k-points) to 30 min (100 atoms, 70 k-points, cell with vacuum) on 16 vCPUs (AMD EPYC), summing to 50 min.", "r²SCAN+U single point with band energies, 3 runs (bands at 29 k-points, spin-polarised, cell with vacuum): from 3.1 min (60 atoms, 16 k-points) to 5.9 min (100 atoms, 12 k-points) on 16 vCPUs (AMD EPYC), summing to 12 min.", "r²SCAN+U single point with band energies (20 atoms, 32 k-points, bands at 1 k-point, spin-polarised): 27 s on 4 vCPUs (AMD EPYC).", "HSE06 single point with band energies (20 atoms, 32 k-points, bands at 1 k-point, spin-polarised): 95 s on 16 vCPUs (AMD EPYC).", "HSE06 single point, 2 runs (40 atoms, spin-polarised, cell with vacuum): 20 min (6 k-points) and 36 min (9 k-points) on 16 vCPUs (AMD EPYC).", "HSE06 single point, unfinished (60 atoms, 6 k-points, spin-polarised, cell with vacuum): 6.7 h on 16 vCPUs (AMD EPYC).", "Together these used 151 vCPU-hours.", "These runs were for 5 cuts of its faces together."]}}